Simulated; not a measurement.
{"molecule": "BMe2(Me-amd)", "what": "The cross section and rate for the ionisation of (N,N'-dimethylacetamidinato)dimethylborane by electrons, with its polarisability, in the gas", "formula": "C6H15BN2", "ligands": {"Me": "methyl", "Me-amd": "N,N'-dimethylacetamidinato"}, "about": "Each species is calculated as one molecule in vacuum, in its lowest form found. Molecules are chosen to fill series, and some have never been made.", "series": ["The ions of MMe2(Me-amd), in the gas", "The ions of BMe2X, in the gas"], "method": {"structure": "The lowest form found of the neutral, a singlet, from starts that the learned potential OrbMol-v2 proposed. It was relaxed in ωB97X-D3(BJ), in PySCF.", "cross_section": "The binary-encounter-Bethe (BEB) model of Kim and Rudd (Phys. Rev. A 50, 3954), a formula with no fitted constant, on the binding and kinetic energies of Hartree–Fock orbitals from PySCF 2.15.1. Those are in def2-TZVP. The level with the largest share (100%) of the orbital that ωB97X-D3(BJ)'s ion lacks is moved to ωB97M-V's vertical ionisation energy, as is any that lies above that, and the others keep Hartree–Fock's energies, which are often too deep. The rates depend strongly on those levels, so they're rougher than the peak. It's the total over all the ions that a collision gives, but leaves out excitation followed by autoionisation. Orbitals of like energies are listed together.", "on_G₀W₀'s_levels": "The same sum, on ωB97X-D3(BJ)'s orbitals in that basis, with their binding energies from PySCF's G₀W₀ (density-fitted, by analytic continuation), and with no level moved. Each estimates a band of the photoelectron spectrum, without spin–orbit coupling, though beyond about 20 eV a real band often breaks up into satellites. Levels that DFT puts deeper than 40 eV only keep DFT's energies, and are marked so. A level's make-up is Löwdin's, in the free atoms' orbitals.", "dipole_and_polarisability": "ωB97M-V without its VV10 term, in PySCF, with all electrons in x2c-TZVPPall and diffuse functions. The polarisability is the electronic part alone, from the dipole in small static fields."}, "checks_against_measurements": ["On 13 measured peak cross sections of main-group molecules (etchants, CO2 and halides of Si, Ga, Ge and Sn), BEB on Hartree–Fock's levels is off by a mean of 1.54 Å² (20.6%), and it misses the limits that were set beforehand (20% in values, 50% in their differences, and 85% of those with the right sign). Its mean signed error is -9.8%, and its largest is 3.71 Å². Its differences between related molecules are 38% off, and 10 of the 11 that are clearly not zero have the right sign. On those 13, BEB on G₀W₀'s levels is off by 22.7%, and misses the limits too. On 7 more (alcohols, oxides of nitrogen and C2H2), which are too few to judge, the two are off by 12.5% and 20.6%, or 16.1% and 19.5% with a rough value for SiMe4.", "The rates, and the cross sections away from the peak, aren't checked.", "On 240 measured photoelectron bands up to 20 eV, of 50 small closed-shell molecules with no metal (matched in order), G₀W₀ is off by a mean of 0.24 eV (1.6%) and at most 1.0 eV, which passes the limit of 3% that was set beforehand. On 58 measured first bands of closed shells, many with heavy atoms, G₀W₀ is off by a mean of 0.15 eV (1.3%) and at most 0.5 eV, which passes the limit of 3% that was set beforehand. Radicals' aren't checked.", "On 16 measured polarisabilities (of hydrides, halides, three metallocenes and OsO4), ωB97M-V is off by a mean of 0.31 Å³ (3.6%), which passes the limit of 6% that was set beforehand, as do its trends. It had no case like this one, so this counts as unchecked."], "vertical_ionisation_energy_eV": {"ωB97M-V": 8.03, "PBE0-D3(BJ)": 7.87, "r²SCAN-D4": 7.78, "B2GP-PLYP-D3(BJ)": 8.1, "CCSD(T)": 8.09}, "Hartree–Fock_orbitals_[binding_eV,kinetic_eV,electrons]": [[9.1, 45.5, 2, "moved to the ionisation energy"], [10.5, 34.8, 2], [11.2, 40.5, 2], [12.3, 39.3, 2], [12.8, 31.9, 2], [13.3, 26.0, 2], [13.9, 27.8, 2], [14.2, 26.6, 4], [15.0, 30.0, 2], [15.2, 39.8, 2], [15.5, 28.9, 2], [15.9, 27.1, 4], [16.2, 33.1, 2], [17.4, 27.4, 2], [18.4, 32.8, 2], [18.7, 38.3, 2], [20.3, 40.0, 2], [23.9, 34.0, 2], [24.1, 41.6, 2], [24.9, 32.9, 2], [26.7, 37.6, 2], [27.9, 37.9, 2], [31.5, 50.6, 2], [35.6, 48.7, 2], [205.6, 296.7, 2], [305.7, 435.9, 12], [423.0, 601.8, 4]], "BEB_cross_section_Å²": {"10 eV": 0.355, "12 eV": 0.946, "15 eV": 2.62, "20 eV": 7.17, "30 eV": 14.3, "50 eV": 20.4, "70 eV": 21.8, "100 eV": 21.3, "200 eV": 17.0, "500 eV": 9.97, "1000 eV": 6.04}, "its_peak": {"eV": 76, "Å²": 21.8}, "BEB_rate_coefficient_for_Maxwellian_electrons_m³_per_s": {"kT = 2 eV": {"value": 5.8e-16, "with_the_methods'_highest_and_lowest_ionisation_energies": [5.6e-16, 6.5e-16]}, "kT = 3 eV": {"value": 4.2e-15, "with_the_methods'_highest_and_lowest_ionisation_energies": [4.1e-15, 4.4e-15]}, "kT = 5 eV": {"value": 2.7e-14, "with_the_methods'_highest_and_lowest_ionisation_energies": [2.7e-14, 2.7e-14]}, "kT = 10 eV": {"value": 1.4e-13, "with_the_methods'_highest_and_lowest_ionisation_energies": [1.4e-13, 1.4e-13]}}, "on_G₀W₀'s_levels": {"G₀W₀_levels_[binding_eV,kinetic_eV,electrons,make-up]": [[8.3, 47.4, 2, "83% N 2p"], [9.7, 35.2, 2, "64% C 2p"], [10.3, 41.6, 2, "41% C 2p, 27% N 2p"], [11.3, 41.1, 2, "39% N 2p, 27% C 2p"], [12.0, 32.3, 2, "49% C 2p, 33% H 1s"], [12.6, 26.6, 2, "58% C 2p, 39% H 1s"], [13.0, 28.7, 2, "54% C 2p, 31% H 1s"], [13.4, 27.3, 4, "55% C 2p, 34% H 1s"], [13.9, 31.1, 2, "59% C 2p, 23% H 1s"], [14.1, 40.8, 2, "46% C 2p, 31% N 2p"], [14.5, 29.2, 2, "55% C 2p, 34% H 1s"], [14.9, 27.8, 4, "56% C 2p, 31% H 1s"], [15.0, 32.9, 2, "61% C 2p, 22% H 1s"], [15.9, 27.9, 2, "52% C 2p, 24% N 2p"], [16.8, 32.7, 2, "45% C 2p, 29% N 2p"], [17.0, 39.0, 2, "40% C 2p, 28% N 2p"], [18.1, 40.4, 2, "30% C 2p, 23% N 2p"], [21.0, 34.5, 2, "48% C 2s, 35% H 1s"], [21.4, 43.5, 2, "31% C 2s, 29% H 1s"], [21.8, 33.5, 2, "48% C 2s, 33% H 1s"], [23.6, 38.6, 2, "39% C 2s, 27% N 2p"], [24.3, 39.0, 2, "50% C 2s, 24% H 1s"], [26.8, 51.1, 2, "43% N 2s, 21% C 2p"], [30.1, 49.4, 2, "40% N 2s, 27% C 2s"], [185.3, 296.3, 2, "99% B 1s", "DFT's"], [279.7, 435.5, 12, "99% C 1s", "DFT's"], [391.9, 601.3, 4, "100% N 1s", "DFT's"]], "BEB_cross_section_Å²": {"10 eV": 0.312, "12 eV": 1.15, "15 eV": 3.47, "20 eV": 8.94, "30 eV": 16.9, "50 eV": 23.3, "70 eV": 24.6, "100 eV": 23.8, "200 eV": 18.8, "500 eV": 10.9, "1000 eV": 6.62}, "its_peak": {"eV": 73, "Å²": 24.6}, "BEB_rate_coefficient_for_Maxwellian_electrons_m³_per_s": {"kT = 2 eV": 6.8e-16, "kT = 3 eV": 5.2e-15, "kT = 5 eV": 3.3e-14, "kT = 10 eV": 1.7e-13}, "agreement": "Its first level, at 8.30 eV, is 3% above ωB97M-V's vertical ionisation energy. Its peak is 13% above that on Hartree–Fock's levels, and its rate at kT = 3 eV is 23% above theirs."}, "in_ωB97M-V": {"dipole_moment_D": 3.87, "mean_polarisability_Å³": 15.9}, "atoms_in_ωB97X-D3(BJ)_Å": "B 0.000 0.000 0.000; C -1.251 -0.721 0.698; H -0.926 -1.402 1.503; H -1.851 -1.316 -0.013; H -1.926 0.017 1.166; C 0.970 0.879 0.926; H 0.417 1.691 1.429; H 1.794 1.345 0.358; H 1.422 0.266 1.726; C 1.913 -1.859 -0.993; N 0.802 -0.950 -1.037; C 0.339 -0.216 -2.034; C 0.540 -0.383 -3.508; N -0.383 0.700 -1.408; C -1.438 1.522 -1.933; H 2.794 -1.390 -0.521; H 1.649 -2.751 -0.402; H 2.202 -2.196 -2.001; H 1.376 -1.062 -3.720; H -0.371 -0.803 -3.963; H 0.741 0.589 -3.981; H -1.309 1.698 -3.013; H -2.431 1.061 -1.776; H -1.439 2.501 -1.429", "run_times": ["ωB97X-D3(BJ) relaxations of a neutral species, with its vibrations, and its single points in four functionals and with spin–orbit coupling, and its ions at that structure, its Hartree–Fock orbitals and its dipole in small fields, in PySCF (24 atoms): 1,239 s on 8 vCPUs (AMD EPYC).", "ωB97X-D3(BJ) single points of a neutral and its cation, with the neutral's Hartree–Fock orbitals and G0W0 levels, in PySCF (24 atoms): 162 s on 8 vCPUs (AMD EPYC)."]}